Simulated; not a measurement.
{"formula": "Sr3Au9Sn2", "space_group": "Immm", "property": "Mössbauer parameters", "of": {"nucleus": "197Au"}, "method": {"name": "r²SCAN", "program": "dft", "known_error": "Those of linear gold(I) were 11 to 38% too small, and those of square-planar gold(III) up to 1.9 mm/s off, most of all where the measured one is near zero."}, "notes": ["Spin–orbit coupling is left out, which can move the gradients at and beside Au and Sn. In our tests it moved some heavy elements' by next to nothing, and Bi's in Bi₂Se₃ by over half.", "The line was fitted to shifts from −1.47 to +2.45 mm/s, so one outside that range may be further off."], "caution": "Some of these results are doubtful; see the notes after them.", "structure": {"cell": {"a": 4.726, "b": 9.705, "c": 14.086}, "sites": [["Sr", "2a", 0, 0, 0], ["Sr", "4i", 0, 0, 0.2849], ["Au", "2d", 0.5, 0, 0.5], ["Au", "8l", 0, 0.2896, 0.1407], ["Au", "8l", 0, 0.3599, 0.3429], ["Sn", "4h", 0, 0.1836, 0.5]], "relaxed_in": "r²SCAN", "starting_structure": "a calculated one from the Alexandria database"}, "values": {"sites": {"Au1": {"isomer_shift_mm_per_s": null, "quadrupole_splitting_mm_per_s": -0.19, "Vzz_1e21_V_per_m2": -1.69, "asymmetry": 0.74, "Vzz_axis": "along b"}, "Au2": {"isomer_shift_mm_per_s": null, "quadrupole_splitting_mm_per_s": 1.72, "Vzz_1e21_V_per_m2": 15.9, "asymmetry": 0.34, "Vzz_axis": "at 67° to its shortest bond (to Au)"}, "Au3": {"isomer_shift_mm_per_s": null, "quadrupole_splitting_mm_per_s": -2.01, "Vzz_1e21_V_per_m2": -18.7, "asymmetry": 0.33, "Vzz_axis": "towards a neighbouring Au"}}}, "ground_state": {"method": "r²SCAN", "program": "dft", "energy_above_hull_meV_per_atom": 30, "magnetic_order": "none"}, "notes_on_the_results": {"notes": ["The parameters are for atoms at rest. Velocities are for the γ ray of 77.3 keV. The splitting has the sign of eQVzz, for the ground level's tabulated quadrupole moment Q of +547 mb (Stone, IAEA, INDC(NDS)-0833, 2021). A site's number counts its element's sites in the structure's order.", "At Au1 the isomer shift comes out as +1.72 mm/s.", "At Au1, a coarser mesh of k-points changes the quadrupole splitting by 0.02 mm/s.", "At Au2 the isomer shift comes out as +3.35 mm/s.", "At Au3 the isomer shift comes out as +3.27 mm/s.", "By Löwdin's projections in the DFT code, Au1's d orbitals hold 9.69 electrons, and dxy + dx²−y² − (dxz + dyz)/2 − dz² is 0.00, with z along the axis of Vzz; Au2's d orbitals hold 9.74 electrons, and dxy + dx²−y² − (dxz + dyz)/2 − dz² is −0.01, with z along the axis of Vzz; Au3's d orbitals hold 9.70 electrons, and dxy + dx²−y² − (dxz + dyz)/2 − dz² is +0.01, with z along the axis of Vzz. These counts move charge from anions to cations, so they compare only between sites with like neighbours, and to about 0.03 electron. A positive imbalance makes Vzz more positive, but uneven p orbitals, which aren't counted, often outweigh it.", "The isomer shift is against a source in Pt, from the density at the nucleus by a straight line that is fitted to the measured shifts of 12 sites. It misses those by nearly a fifth of their range, so the shift isn't given as a value."]}, "run_times": {"this_property": ["r²SCAN single point with electric field gradients (14 atoms, 675 k-points): 2.1 min on 4 vCPUs (Intel Xeon).", "r²SCAN single point with electric field gradients on a coarser k-mesh as a check (14 atoms, 288 k-points): 1.7 min on 4 vCPUs (Intel Xeon).", "r²SCAN single point (14 atoms, 288 k-points): 19 s on 16 vCPUs (AMD EPYC).", "Together these used 20 vCPU-minutes."]}}